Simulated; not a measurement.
{"formula": "NiCu3", "space_group": "C2/m", "property": "phonon-limited electrical resistivity", "method": {"name": "Harmonic phonons and their coupling to the electrons by linear response in r²SCAN, without spin–orbit coupling, and then the Boltzmann equation, whose result our own script scales to the converged plasma energy", "program": "dft", "known_error": "In our tests it gave 0.35 to 1.6 times the measured resistivities of 37 compounds, and typically 0.85 times."}, "notes": ["Its metals are perfectly ordered here, and a real alloy of them may not be. The resistivity is the ordered model's. Scattering by disorder is left out, and can far outweigh the phonons', so the disordered alloy's may be many times higher.", "The mesh of phonons stands for a supercell 11 Å wide. The electrons' smearing of 0.4 eV, with which the phonons were calculated, can hide a weak charge-density wave. For the sums over the Fermi surface, the phonons and their coupling were interpolated onto a much denser mesh.", "The resistivity that is given without an axis is the inverse of the conductivity's mean over directions, the mean free path is a mean too, and the plasma energy a root mean square.", "In our tests on 20 superconductors, λ in r²SCAN was typically 1.5 times the value inferred from experiment."], "values": {"resistivity_300K_microohm_cm": 2.8, "principal_resistivity_300K_microohm_cm": [2.5, 2.7, 3.2], "directions_of_principal_resistivity": ["at 4° to a", "at 7° to c", "along b"], "resistivity_rise_300K_percent_per_K": 0.37, "resistivity_77K_microohm_cm": 0.35, "resistivity_of_8nm_wire_along_best_of_three_axes_300K_microohm_cm": 11, "current_weighted_mean_free_path_300K_nm": 30, "drude_lifetime_300K_fs": 45, "electronic_thermal_conductivity_by_wiedemann_franz_300K_W_per_m_K": 260, "plasma_energy_eV": 6.3, "principal_plasma_energy_eV": [6.1, 6.2, 6.5], "directions_of_principal_plasma_energy": ["at 2° to c", "along b", "at 8° to a"], "root_mean_square_fermi_speed_1e6_m_per_s": 0.59, "states_of_both_spins_at_fermi_level_per_eV_per_atom": 0.48, "electron_phonon_coupling_lambda": 0.1, "transport_electron_phonon_coupling": 0.1, "phonon_energy_below_which_half_of_the_transport_coupling_lies_meV": 22, "phonon_energy_below_which_half_of_the_resistivity_at_77K_lies_meV": 19}, "measured": ["Measured on Cu0.75Ni0.25 (alloy, Fm-3m): resistivity 30.6 μΩ cm (polycrystal, 293 K, annealed, nominal composition)."], "structure": {"cell": {"a": 8.308, "b": 2.51, "c": 4.335, "beta": 100.17}, "sites": [["Ni", "2a", 0, 0, 0], ["Cu", "2d", 0, 0.5, 0.5], ["Cu", "4i", 0.2516, 0, 0.7526]], "relaxed_in": "r²SCAN", "starting_structure": "a calculated one from the Alexandria database"}, "ground_state": {"method": "r²SCAN", "program": "dft", "energy_above_hull_meV_per_atom": 26, "magnetic_order": "none"}, "notes_on_the_results": {"notes": ["In μΩ cm, the resistivity is 1207 times the transport coupling, λ_tr, over the square of the plasma energy in eV, times 0.94 for how fully 300 K excites the phonons, and times 0.93 for the rest: the current favours the states that scatter least, and the bands change within kT of the Fermi level. The rise with temperature and the value at 77 K are by Ziman's formula, which at 77 K lay 10 to 80% above the full Boltzmann equation in our tests.", "The wire is a square one along b, the best of three directions at right angles, whose walls scatter every electron diffusely. Wires in other directions may differ: in our two tests on cubic metals, they gave up to 7% more in NiAl, and about twice as much in ReO₃.", "The mean free path isn't scaled to the converged plasma energy, and its convergence with the mesh for the Fermi surface wasn't checked. With an eighth of the points on the mesh for the Fermi surface, the resistivity comes out 2% higher, and changes by up to 3% along single directions, and the wire's differs by 1%. The full mesh's density of states is within 3% of the converged one. The phonons' own mesh wasn't refined. At q = (0, 0, 0.5), q = (0.5, 0.5, −0.5) and q = (1, 0, −0.5) in the reciprocal axes of the cell that is given, where a distortion would double the primitive cell, the phonons are merely interpolated, so an instability there could be missed."]}, "run_times": {"this_property": ["r²SCAN single point (4 atoms, 216 k-points): 6 s on 4 vCPUs (Intel Xeon).", "r²SCAN relaxation, 2 runs (4 atoms, 5 steps): 12 s (960 k-points) and 50 s (5,184 k-points) on 16 vCPUs (Intel Xeon).", "r²SCAN DFPT electron–phonon coupling with its ground state, Boltzmann resistivity and Eliashberg equations (4 atoms, 972 k-points, 36-point q-mesh, 18,432-point fine k- and q-mesh): 19 min on 60 vCPUs (Intel Xeon).", "Together these used 20 vCPU-hours."]}}